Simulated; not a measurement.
{"formula": "C18H20N4NiO6", "space_group": "P-1", "property": "surface energy and band edges", "of": {"face": "(0 0 1)", "termination": "H, with H at 0.45 Å, C at 1.08 Å, H at 1.27 Å, N at 1.41 Å, 2 C at 1.80 Å, CH at 2.53 Å, 2 C at 3.20 Å and N at 3.62 Å beneath it as cut"}, "method": {"name": "r²SCAN+rVV10 on a slab, with HSE06 for the band edges that are marked so", "program": "dft", "known_error": "Magnets with a gap are untested, and on ten faces of other crystals ionisation energies were on average 0.8 eV too low in r²SCAN and 0.4 eV off in HSE06, and up to 1.7 and 1.1 too low."}, "notes": ["The slab was started in the crystal's magnetic order, and no other was tried at the face.", "Layers, chains or molecules can stay where the learned potential left them, with forces under the limit, so the outer atoms' moves are unsure.", "The moments are sizes, for each element's outermost atoms, however deep those lie. Each is within a sphere whose radius is about 0.4 of its atom's shortest bond, so a change in that bond at the face changes the value by that alone.", "The cut isn't flat, but goes round some atoms.", "The cut breaks only hydrogen bonds, 3.6 H···O (1.85 Å) per nm², for the two new faces together.", "The slab's atoms weren't shaken in DFT, so any distortion that orders the orbitals at the face may have been missed. In our tests with a U on six faces whose ions have a choice of orbitals, shaking lowered two surface energies, by 12 and 23%.", "The slab is bare and stoichiometric. A learned potential (PET-OMat) chose its cut and starting positions, from which r²SCAN+rVV10 relaxed it, with its middle held. A reconstruction may have been missed.", "The remaining notes are on the crystal's structure and ground state.", "Without a U, the gap in r²SCAN+rVV10 of a compound with moments on an open d shell can be several times too narrow.", "r²SCAN+rVV10 can choose the wrong magnetic order, or give one to a crystal that really has none."], "caution": "The crystal's structure or ground state is in some doubt; see the notes after the results.", "values": {"surface_energy_J_per_m2": 0.29, "ionisation_energy_eV": 3.33, "electron_affinity_eV": 0.22, "ionisation_energy_hse06_eV": 4.27, "electron_affinity_hse06_eV": -0.22, "tensile_surface_stress_averaged_over_directions_N_per_m": 0.1, "outer_atoms_move_out_from_slab_middle_A": {"H": -0.03}, "moment_within_spheres_of_topmost_atoms_μB": {"Ni": 1.66}, "their_moment_within_spheres_in_the_crystal_μB": {"Ni": 1.66}}, "structure": {"cell": {"a": 6.825, "b": 8.489, "c": 8.704, "alpha": 100.89, "beta": 112.64, "gamma": 103.88}, "sites": [["N", "2i", 0.1317, 0.9873, 0.2497], ["N", "2i", 0.2637, 0.0652, 0.5393], ["H", "2i", 0.0715, 0.6474, 0.0701], ["H", "2i", 0.1674, 0.4453, 0.2361], ["H", "2i", 0.2752, 0.9765, 0.9022], ["H", "2i", 0.1806, 0.2366, 0.3939], ["H", "2i", 0.3148, 0.8494, 1.0087], ["H", "2i", 0.3166, 0.5347, 0.558], ["H", "2i", 0.3175, 0.1371, 0.6658], ["H", "2i", 0.3006, 0.526, 0.8607], ["H", "2i", 0.3748, 0.8263, 0.7245], ["H", "2i", 0.4843, 0.5354, 0.1735], ["Ni", "1a", 0, 0, 0], ["C", "2i", 0.1362, 0.6854, 0.2113], ["C", "2i", 0.1675, 0.8495, 0.3051], ["C", "2i", 0.1893, 0.5737, 0.3052], ["C", "2i", 0.191, 0.1116, 0.393], ["C", "2i", 0.2514, 0.8978, 0.4887], ["C", "2i", 0.2735, 0.6242, 0.4882], ["C", "2i", 0.3067, 0.7871, 0.5834], ["C", "2i", 0.3778, 0.2769, 0.0151], ["C", "2i", 0.4787, 0.5363, 0.9233], ["O", "2i", 0.1944, 0.8764, 0.9249], ["O", "2i", 0.2463, 0.2339, 0.0804], ["O", "2i", 0.4009, 0.1733, 0.9019]], "relaxed_in": "r²SCAN+rVV10", "starting_structure": "a measured one from the Crystallography Open Database", "slab": {"atoms": 147, "thickness_A": 22.9, "surface_cell": {"a": 6.83, "b": 8.49, "gamma": 103.9}}}, "ground_state": {"method": "r²SCAN+rVV10", "program": "dft", "energy_above_hull_meV_per_atom": 132, "magnetic_order": "ferromagnetic", "kind_of_order_is_decided_in_this_method": false}, "notes_on_the_results": {"notes": ["The remaining notes are on the crystal's structure and ground state.", "The magnetic order is undecided, since the lowest states are too close to rank with confidence.", "The gap depends on the order: in r²SCAN+rVV10 and on the same k-points, another state, with opposed spins and no net moment, has a gap that is 0.14 eV wider."]}, "run_times": {"this_property": ["The learned potential PET-OMat, first guess at the structure, which DFT may not use (49 atoms): 18 s on 4 vCPUs (AMD EPYC).", "The learned potential PET-OMat, screening and relaxations of candidate slabs, 6 runs: from 8 s (at most 96 atoms) to 21 min (at most 200 atoms, 13 faces) on 16 vCPUs, summing to 32 min.", "r²SCAN+rVV10 relaxation in a fixed cell, 6 runs (spin-polarised, cell with vacuum): from 94 s (98 atoms, 4 k-points, 9 steps) to 3.7 min (98 atoms, 6 k-points, 21 steps) on 16 vCPUs (AMD EPYC), summing to 14 min.", "r²SCAN+rVV10 single point, 12 runs (spin-polarised): from 14 s (49 atoms, 45 k-points) to 2.6 min (196 atoms, 9 k-points, cell with vacuum) on 16 vCPUs (AMD EPYC), summing to 8.6 min.", "r²SCAN+rVV10 single point with band energies, 5 runs (spin-polarised): from 10 s (49 atoms, 18 k-points, bands at 1 k-point) to 2.8 min (196 atoms, 9 k-points, bands at 17 k-points, cell with vacuum) on 16 vCPUs (AMD EPYC), summing to 6.4 min.", "HSE06 single point with band energies (49 atoms, 18 k-points, bands at 6 k-points, spin-polarised): 55 s on 16 vCPUs (AMD EPYC).", "HSE06 single point, 3 runs (4 k-points, spin-polarised, cell with vacuum): from 96 s (98 atoms) to 4.4 min (147 atoms) on 16 vCPUs (AMD EPYC), summing to 8.6 min.", "Together these used 19 vCPU-hours.", "These runs were for 3 cuts of its faces together."]}}